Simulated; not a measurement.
{"formula": "SrMo0.5Co0.5O3", "space_group": "Pm-3m", "property": "random alloy", "of": {"alloy": "SrMo1-xCoxO3", "x": 0.5}, "method": {"name": "r²SCAN+U (U = 2.3 eV on Co and 2.7 eV on Mo) on a special quasirandom cell of 80 atoms, at 0 K and without the entropy of mixing", "program": "The DFT code, and icet 4.0 for the arrangement", "known_error": "We have no test on such alloys, and in our tests on eight alloys of two metals, the mixing energy missed the measured or fitted one by 17 meV per atom on average, and by 48 in Cu–Au."}, "notes": ["r²SCAN+U can choose the wrong magnetic order for an end member, or give one to a crystal that really has none.", "The distances are means over each shared site's 6 nearest atoms.", "The formation energy is relative to fcc Sr (ferromagnetic in r²SCAN, unlike the real metal; the moments lower that metal by about 8 meV per Sr atom), Co's fitted energy, Mo's fitted energy and O₂'s fitted energy."], "caution": "Some of these results are doubtful; see the notes after them.", "structure": {"cell": {"a": 3.96}, "sites": [["Sr", "1a", 0, 0, 0], [{"Mo": 0.5, "Co": 0.5}, "1b", 0.5, 0.5, 0.5], ["O", "3c", 0, 0.5, 0.5]], "relaxed_in": "r²SCAN+U", "starting_structure": "one between the relaxed SrMoO3 and SrCoO3, both begun in the structure of SrMoO3, which is a calculated one from the Materials Project"}, "values": {"mixing_energy_meV_per_atom": -176.8, "interaction_parameter_eV_per_shared_site": -3.536, "formation_energy_eV_per_atom": -2.426, "net_spin_moment_μB_per_atom": 0.28, "mean_sizes_of_spin_moments_in_atomic_spheres_μB": {"Co": 2.37, "Mo": 0.19}, "density_g_per_cm3": 5.7, "volume_Å3_per_atom": 12.42, "volume_above_vegards_law_percent": 1.9, "mean_nearest_neighbour_distances_Å": {"Mo–O": 1.95, "Co–O": 2.05}}, "ground_state": {"method": "r²SCAN+U", "program": "dft", "energy_above_hull_meV_per_atom": 74}, "notes_on_the_results": {"notes": ["Those differ slightly, which adds to the error of any difference between the runs, and can by itself fail a check.", "By a learned potential, SrMoO3 would distort in this structure and gain 33 meV per atom. Its energy and volume leave that out, while the alloy's cell was free to distort, so the mixing energy may be too low, and the departure from Vegard's law may be the distortion's.", "Among measured and predicted phases the hull is of Sr2CoMoO6 (I4/m), and lies 251 meV per atom below the end members in this structure, from which the mixing energy is taken.", "The mixing energy takes the end members on their usual meshes, and would be −177.4 meV per atom with them on the cell's own k-points. In our tests on small cells of metals, the k-points left errors of up to 4 meV per atom in the mixing energy.", "The cell's spins were started in the ferromagnetic order that was found for SrCoO3, with its ions' orbitals filled as in the end members. Another cell, which was started in SrMoO3's order, gave a mixing energy of −176.0 meV per atom, at x = 0.5. No other start was tried, so a lower state may exist, and a real alloy's spins may be disordered. The mixing energy is taken from each end member's own lowest state, which for SrMoO3 is antiferromagnetic.", "Of its spins, 1 of the 3 on Mo ended against the net moment, and 1 of the 3 on Mo had turned over.", "The cell comes out as a metal with its U, which suits insulators: a U favours moments, and an order of charges or orbitals that would open a gap can be missed.", "The structure is the supercell's average, in SrMoO3's symmetry, and the atoms lie up to 0.49 Å from its sites. A learned potential took the relaxation's first steps, and DFT finished it.", "The crystal lies 74 meV per atom above another structure of this formula, one from the Materials Project in space group I4/m. That structure has a formation energy of −2.500 eV per atom and 12.4 Å³ per atom, and is listed with 10 atoms in its primitive cell. On its own mesh of k-points, that structure's gap is 1.9 eV in r²SCAN+U (a full calculation may find another magnetic order, and a gap that differs by about 1 eV). The Materials Project or the COD lists a sample in that space group.", "The CoO on the hull lies 4 meV per atom below its usual form, which is in space group Fm-3m (COD 1533087)."]}, "run_times": {"this_property": ["r²SCAN+U single point, 45 runs: from 3 s (5 atoms, 500 k-points, light settings) to 20 s (10 atoms, 648 k-points, spin-polarised) on 4 vCPUs (AMD EPYC), summing to 5.7 min.", "r²SCAN+U single point, 4 runs (20 atoms, 128 k-points, spin-polarised, light settings): 6 to 16 s each on 16 vCPUs, summing to 36 s.", "r²SCAN+U search for the lowest filling of the orbitals, 7 runs (spin-polarised, light settings): from 4 s to 4.1 min (both of those: 10 atoms, 36 k-points) on 4 vCPUs (AMD EPYC), summing to 8.0 min.", "r²SCAN+U relaxation, 2 runs (5 atoms, spin-polarised, 5 steps): 11 s (686 k-points) and 13 s (588 k-points) on 4 vCPUs (AMD EPYC).", "r²SCAN+U relaxation, 10 runs (spin-polarised): from 8 s (10 atoms, 648 k-points, 4 steps) to 19 s (10 atoms, 700 k-points, 4 steps) on 16 vCPUs (AMD EPYC), summing to 2.1 min.", "r²SCAN+U single point, 10 runs (spin-polarised): from 3 s (5 atoms, 7×7×7 k-mesh, light settings) to 21 s (10 atoms, 72 k-points) on 4 vCPUs (AMD EPYC), summing to 83 s.", "r²SCAN+U single point, 2 runs (spin-polarised): 13 s (20 atoms, 128 k-points, light settings) and 21 s (10 atoms, 1,000 k-points) on 16 vCPUs (AMD EPYC).", "r²SCAN+U relaxation (10 atoms, 300 k-points, spin-polarised, 6 steps): 36 s on 16 vCPUs (AMD EPYC).", "r²SCAN+U single point with band energies (10 atoms, 648 k-points, bands at 165 k-points, spin-polarised): 9 s on 16 vCPUs (AMD EPYC).", "The learned potential PET-OMat, first guess at the structure, which DFT may not use (10 atoms): 10 s on 4 vCPUs (AMD EPYC).", "r²SCAN+U single point, 15 runs (10 atoms): from 8 s (48 k-points, spin-polarised, light settings) to 42 s (250 k-points, spin-polarised, light settings) on 4 vCPUs (AMD EPYC), summing to 5.5 min.", "r²SCAN+U single point, 10 runs (spin-polarised): from 13 s (20 atoms, 108 k-points, light settings) to 71 min (80 atoms, 5×5×5 k-mesh) on 16 vCPUs (AMD EPYC), summing to 2.1 h.", "r²SCAN+U relaxation, 11 runs: from 12 s (10 atoms, 350 k-points, 7 steps) to 13 min (80 atoms, 48 k-points, spin-polarised, 3 steps) on 16 vCPUs (AMD EPYC), summing to 27 min.", "r²SCAN+U relaxation (80 atoms, 48 k-points, spin-polarised, 8 steps): 11 min on 32 vCPUs (AMD EPYC).", "r²SCAN+U single point with band energies, 2 runs (10 atoms, 896 k-points, spin-polarised): 12 s (bands at 19 k-points) and 23 s (bands at 330 k-points) on 16 vCPUs (AMD EPYC).", "The learned potential PET-OMat, relaxations of the shaken end members, with the choice of their supercell (80 atoms): 42 s on 4 vCPUs (Intel Xeon).", "icet and the learned potential PET-OMat, search for a special quasirandom structure, and its relaxation to start DFT from (80 atoms): 43 s on 4 vCPUs (Intel Xeon).", "r²SCAN+U relaxation, with its SCF unconverged (80 atoms, 48 k-points, spin-polarised): 35 min on 32 vCPUs (AMD EPYC).", "r²SCAN+U relaxation, unconverged (80 atoms, 48 k-points, spin-polarised, 6 steps): 2.9 h on 32 vCPUs (AMD EPYC).", "r²SCAN+U relaxation, unconverged (80 atoms, 48 k-points, spin-polarised, 8 steps): 19 min on 32 vCPUs (AMD EPYC).", "r²SCAN+U relaxation, unconverged, 2 runs (80 atoms, 48 k-points, spin-polarised): 30 min (7 steps) and 44 min (6 steps) on 16 vCPUs (AMD EPYC).", "Together these used 190 vCPU-hours.", "Its runs, timed or not, include those on its pure end members."]}}